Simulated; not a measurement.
{"material": "amorphous Si₂N₂O", "defect": "B in place of Si", "method": "These results are calculated by density functional theory, in the hybrid HSE06 unless a key names another functional. The film is modelled by 6 periodic cells, with no surface, which were chosen from 32 for a low energy, a wide gap and few dangling bonds. First the learned potential PET-MAD-S 1.6 quenched 1 from the melt at about 60 K/ps, with springs to keep hot anions from pairing; learned NEP potentials quenched 5 from the melt at about 4 K/ps and a chosen density, with springs against gas molecules, and the learned PET-MAD-S 1.6 annealed those. r²SCAN then aged each by keeping whichever of over 100 local disturbances lowered it, and r²SCAN+rVV10 relaxed it to zero stress. Plain r²SCAN then relaxed its atoms once more. Each site is a random Si atom of a cell. The film only relaxes about the defect, and isn't melted or annealed with it, so an impurity that was there during growth may be bonded otherwise. Our plane-wave PAW DFT code relaxed each charge at fixed volume and spin, first in r²SCAN (500 eV) from distorted starts and from the neighbouring charges' structures, and then in HSE06 (450 eV) from the best of those, at the k-point (¼, ¼, ¼), with Γ too for the band edges. Spin–orbit coupling and zero-point motion are left out. Charged cells have Kumagai and Oba's correction, and vertical levels that of Gake et al., both in our own code, with the film's dielectric constants from perturbation theory in r²SCAN, at Γ in one to three of its cells.", "known_error": "In our tests, mostly on vacancies, H and main-group guests in oxides and nitrides, a site's thermodynamic level in HSE06 moved by 0.05 eV in VASP at the same structures (root mean square), by 0.2 in a cell four times as large, and by 0.2 with 60% more starts, which moved a mean of six sites by 0.1. Most hardly moved, and a few by 1 eV or more. Those starts moved HSE06's vertical levels by 0.4 eV, and formation energies in both HSE06 and r²SCAN by 0.2, apart from two sites in Si₃N₄. Where we compared them, HSE06's gaps of such cells lay from about 1.5 eV under measured ones (SiO₂ and AlN) to about 1 over (Nb₂O₅), so whether a level near an edge is in a real film's gap isn't settled.", "check_against_measurements": "We found no measured level of an identified defect in an amorphous nitride. In HSE06, eleven vertical levels in amorphous oxides were 0.9 eV from measured absorption, photoemission and detrapping energies (root mean square), which misses our bar of 0.6, though an absorption also has the attraction that these leave out. The error in a change was 1.2 eV, against 2.1 for predicting none. HSE06's thermodynamic levels in two silicate glasses failed against redox potentials in melts: under 80% of pairs were in order, and changes were worse than predicting none. A melt compensates each charge and these cells don't, and the errors follow the defect's charge, by about 1 eV for each unit.", "definitions": "A level is the Fermi level at which two relaxed charges are equal in energy, whatever barrier lies between them. A vertical level keeps the atoms of its first charge, and has no attraction between electron and hole. Each method's edges are its own highest filled and lowest empty levels of the same cell with nothing added. They can be tail states, and they and the film's own traps can lie on the miscoordinated atoms that a fast quench leaves. U is the level at which a charge gains an electron less that at which it loses one. It is given only at sites where every carrier is on or beside the defect, and the spin on the B changes in both steps with no bond between anions made or broken, so its mean needn't be the difference of the mean levels. A carrier counts as spread if under about half of it lies in a sphere of 15 atoms' volume. So small a cell can't hold a shallow, hydrogen-like state. A state with no unpaired electron is spin-restricted. Each method has its own state of each charge, which is the lowest that it found, except that one with a spread carrier has to be 0.7 eV lower to count, and one with a carrier trapped elsewhere 0.5 eV. Charges that weren't tried can be lower, as the film itself can trap further carriers. A bond is any contact within 0.45 Å of the covalent radii's sum that no third atom bridges at over 80°. Formation energies have the Fermi level at the method's own valence edge, and exchange atoms with α-rhombohedral B and Si. They leave out what the glass itself gained, where undoing the defect shows a gain. If the B held all the change, its formal valence would be the charge plus 4. An atom's spin or share is that in its Voronoi cell.", "charges_tried": ["0", "−1"], "site": "2 of 6", "place_angstrom": [6.26, 10.78, 5.0], "bonds_of_the_Si_that_was_there_in_r2scan": "N at 1.66, N at 1.76, N at 1.78, N at 1.79 Å", "the_host_cells_atoms_by_number_of_bonds_in_r2scan": {"N": {"3": 44}, "O": {"2": 21, "3": 1}, "Si": {"4": 43, "5": 1}}, "structure_before_relaxing_made_from_the_r2scan_host": {"lattice_angstrom": [[11.263, -0.016, 0.034], [-0.017, 10.903, 0.056], [0.034, 0.056, 10.665]], "positions_angstrom": {"N1": [6.02, 0.72, 3.54], "N2": [8.65, 7.94, 7.77], "N3": [4.71, 7.51, 4.01], "N4": [7.74, 3.04, 8.18], "N5": [6.32, 3.41, 5.76], "N6": [2.37, 7.29, 5.45], "N7": [6.5, 10.7, 0.97], "N8": [9.62, 5.68, 1.91], "N9": [10.69, 3.6, 8.2], "N10": [6.73, 6.62, 5.93], "N11": [1.25, 10.53, 1.09], "N12": [2.36, 8.03, 0.31], "N13": [1.79, 3.39, 8.07], "N14": [4.74, 6.95, 9.86], "N15": [2.64, 7.97, 8.29], "N16": [6.69, 5.69, 8.48], "N17": [4.61, 8.49, 6.54], "N18": [7.08, 6.24, 0.83], "N19": [3.99, 10.61, 2.2], "N20": [11.16, 1.14, 9.6], "N21": [6.16, 3.87, 10.51], "N22": [10.05, 3.63, 3.53], "N23": [0.13, 8.1, 6.72], "N24": [7.45, 0.67, 6.04], "N25": [9.88, 1.01, 4.5], "N26": [3.45, 3.3, 0.99], "N27": [0.91, 2.76, 0.24], "N28": [10.05, 10.53, 7.37], "N29": [9.3, 9.41, 5.38], "N30": [0.41, 9.38, 9.29], "N31": [7.08, 8.58, 10.02], "N32": [9.05, 10.04, 9.87], "N33": [0.37, 3.45, 5.36], "N34": [3.88, 5.75, 7.33], "N35": [4.93, 4.99, 4.56], "N36": [2.87, 6.47, 2.73], "N37": [0.07, 6.18, 4.13], "N38": [4.34, 9.75, 10.13], "N39": [4.14, 2.52, 3.79], "N40": [4.3, 4.11, 8.98], "N41": [4.5, 10.82, 5.25], "N42": [9.05, 2.83, 6.14], "N43": [6.81, 9.15, 4.66], "N44": [0.33, 7.7, 1.61], "O45": [0.87, 5.58, 6.73], "O46": [2.13, 9.99, 6.81], "O47": [8.67, 4.71, 10.08], "O48": [5.34, 8.25, 1.4], "O49": [2.15, 9.01, 3.32], "O50": [10.62, 1.09, 1.84], "O51": [9.45, 7.24, 10.31], "O52": [1.65, 5.37, 0.57], "O53": [4.24, 11.06, 7.78], "O54": [6.55, 0.19, 8.98], "O55": [9.15, 7.69, 3.39], "O56": [7.66, 3.94, 2.01], "O57": [3.64, 3.22, 6.32], "O58": [5.13, 4.85, 2.14], "O59": [8.9, 5.35, 7.1], "O60": [8.79, 10.11, 2.89], "O61": [8.21, 1.54, 2.19], "O62": [2.38, 0.68, 3.57], "O63": [4.5, 1.57, 9.88], "O64": [5.68, 2.27, 1.63], "O65": [7.86, 5.13, 4.17], "O66": [1.39, 3.97, 2.74], "Si67": [9.17, 3.78, 7.54], "Si68": [4.98, 9.83, 1.1], "Si69": [5.76, 7.96, 5.31], "Si70": [3.78, 10.08, 6.59], "Si71": [7.27, 4.25, 9.29], "Si72": [7.35, 10.28, 10.2], "Si73": [10.47, 6.95, 2.75], "Si74": [2.31, 10.43, 2.49], "Si75": [4.16, 0.69, 3.67], "Si76": [7.44, 2.35, 6.53], "Si77": [3.55, 8.22, 9.74], "Si78": [7.74, 6.49, 7.34], "Si79": [1.84, 6.79, 1.35], "Si80": [8.65, 8.37, 9.45], "Si81": [8.77, 5.95, 0.44], "Si82": [2.97, 7.76, 3.92], "Si83": [6.52, 4.7, 1.21], "Si84": [4.6, 3.12, 10.29], "Si85": [4.7, 3.4, 5.12], "Si86": [1.82, 3.86, 1.15], "Si87": [3.39, 7.29, 6.86], "Si88": [8.44, 8.99, 4.02], "Si89": [8.8, 4.58, 2.96], "Si90": [10.44, 10.63, 9.03], "Si91": [3.3, 4.08, 7.65], "Si92": [0.54, 2.77, 9.19], "Si93": [6.69, 1.04, 2.08], "Si94": [9.17, 0.13, 5.87], "Si95": [4.92, 0.19, 9.16], "Si96": [4.42, 5.98, 3.3], "Si97": [4.96, 5.7, 8.7], "Si98": [6.57, 5.06, 5.15], "Si99": [0.39, 1.11, 0.57], "Si100": [9.43, 0.71, 2.86], "Si101": [6.05, 7.44, 0.16], "Si102": [0.29, 4.42, 3.88], "Si103": [0.62, 4.0, 6.96], "Si104": [0.92, 8.96, 0.34], "Si105": [0.73, 6.83, 5.68], "Si106": [1.29, 8.92, 7.8], "Si107": [9.85, 8.82, 6.84], "Si108": [4.48, 3.11, 2.29], "Si109": [10.15, 2.64, 4.91], "B110": [6.26, 10.78, 5.0]}}, "gap_in_hse06_ev": 4.63, "gap_in_r2scan_ev": 3.67, "levels": [{"charges": "0/−1", "above_valence_edge_in_hse06_ev": 1.35, "below_conduction_edge_in_hse06_ev": 3.28, "above_valence_edge_in_r2scan_ev": 0.32, "notes_on_hse06": ["Here a carrier lies mainly on the film's atoms beyond the defect's first neighbours at charge 0, in a trap that the film has anyway or that the defect made."]}], "states_in_hse06": [{"charge": "0", "unpaired_electrons": 1, "carriers": "some trapped elsewhere in the film", "lowest_of_the_charges_tried_at_fermi_levels": "below 1.35 eV", "formation_energy_in_r2scan_ev": 2.76, "bonds_of_the_added_B": "N at 1.40, N at 1.46, N at 1.52 Å", "atoms_with_most_spin": [{"atom": "N24", "spin": 0.84, "from_the_added_atom_angstrom": 3.0, "bonds": "Si at 1.73, Si at 1.75 Å"}], "other_minima": [{"uncorrected_energy_over_this_in_hse06_ev": 0.52, "unpaired_electrons": 1, "carriers": "on or beside the defect"}], "unpaired_electrons_tried_in_either_method": [1], "starts": {"HSE06": 4, "r²SCAN": 8}, "largest_force_ev_per_angstrom": 0.021, "relaxed_positions_of_atoms_that_moved_over_0.15_angstrom": {"N1": [5.95, 0.47, 3.52], "N19": [3.9, 10.68, 2.05], "N24": [7.64, 0.79, 6.31], "N41": [4.4, 10.43, 4.95], "N42": [9.05, 3.08, 6.12], "N43": [6.7, 9.12, 4.56], "O53": [4.36, 11.07, 7.56], "O59": [8.96, 5.47, 7.23], "Si70": [3.82, 9.98, 6.48], "Si76": [7.52, 2.48, 6.62], "Si95": [4.93, 0.19, 9.0], "B110": [5.81, 10.27, 4.42]}}, {"charge": "−1", "unpaired_electrons": 0, "lowest_of_the_charges_tried_at_fermi_levels": "above 1.35 eV", "formation_energy_in_r2scan_ev": 3.07, "correction_included_in_hse06_ev": 0.35, "bonds_of_the_added_B": "N at 1.40, N at 1.46, N at 1.52 Å", "unpaired_electrons_tried_in_either_method": [0], "starts": {"HSE06": 1, "r²SCAN": 7}, "largest_force_ev_per_angstrom": 0.01, "relaxed_positions_of_atoms_that_moved_over_0.15_angstrom": {"N1": [5.93, 0.47, 3.53], "N19": [3.9, 10.67, 2.06], "N24": [7.63, 0.76, 6.32], "N41": [4.4, 10.43, 4.97], "N42": [9.06, 3.09, 6.09], "N43": [6.7, 9.12, 4.56], "O53": [4.34, 11.06, 7.59], "O59": [8.96, 5.47, 7.22], "O61": [8.15, 1.56, 2.35], "B110": [5.82, 10.28, 4.45]}}]}